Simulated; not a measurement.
{"formula": "TiAu4", "space_group": "I4/m", "property": "plasma frequency and Fermi velocity", "method": {"name": "r²SCAN", "program": "The DFT code and BoltzTraP2 26.3.1", "known_error": "In our tests on 28 metals, its plasma frequencies missed the measured ones by 13% in the median and were mostly too high, most of all in the magnets Fe and FeSn, at 1.7 and 2.6 times the measured."}, "notes": ["BoltzTraP2 interpolated the bands from 1200 irreducible k-points. The sums over the Fermi surface are at 300 K, without spin–orbit coupling. The plasma frequency is Drude's, unscreened. All electrons are taken to have one mean free path λ, which isn't calculated. Correlations that make electrons heavier are left out.", "These are the figures of the magnetic order that is given, and can change much with that order."], "caution": "The crystal's structure or ground state is in some doubt; see the notes after the results.", "values": {"plasma_frequency_eV": 2.76, "rms_fermi_velocity_1e5_m_per_s": 3.67, "resistivity_times_mean_free_path_1e-16_ohm_m2": 26.8, "lowest_plasma_frequency_eV": 2.16, "highest_plasma_frequency_eV": 3.68, "resistivity_times_mean_free_path_along_best_axis_1e-16_ohm_m2": 14.3, "resistivity_times_mean_free_path_along_worst_axis_1e-16_ohm_m2": 47.6}, "structure": {"cell": {"a": 6.511, "c": 4.008}, "sites": [["Ti", "2a", 0, 0, 0], ["Au", "8h", 0.2061, 0.3949, 0]], "relaxed_in": "r²SCAN", "starting_structure": "a calculated one from the Materials Project"}, "ground_state": {"method": "r²SCAN", "program": "dft", "energy_above_hull_meV_per_atom": 0, "magnetic_order": "antiferromagnetic"}, "notes_on_the_results": {"notes": ["The plasma frequency is 2.16 eV in the ab plane and 3.68 along c, with a root mean square of 2.76.", "The resistivity times λ is 47.6 × 10⁻¹⁶ Ω m² in the ab plane and 14.3 along c, with a harmonic mean of 26.8.", "The remaining notes are on the crystal's structure and ground state.", "Learned potentials relaxed some other structures of this formula and put them higher, and DFT didn't calculate them, so one may still be lower.", "Only some starts reach its moments, and DFT often gives such a metal moments that the real one lacks, so this one's may not be real."]}, "run_times": {"this_property": ["r²SCAN single point with band energies, 9 runs (10 atoms, 648 k-points, spin-polarised): from 19 s (bands at 63 k-points) to 1.8 min (bands at 434 k-points) on 16 vCPUs, summing to 10 min.", "BoltzTraP2, band interpolation and Boltzmann transport, 4 runs (10 atoms): from 7 s (16 bands, 63 irreducible k-points) to 17 s (14 bands, 1,200 irreducible k-points) on 4 vCPUs (AMD EPYC), summing to 41 s.", "Together these used 2.7 vCPU-hours."]}}